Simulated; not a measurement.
{"film": "amorphous In–Ga–Zn oxide (In:Ga:Zn = 5:1:3)", "defect": "one added O", "series": "Added O atoms in amorphous In–Ga–Zn oxide (In:Ga:Zn = 5:1:3), from site to site", "method": "Plane-wave PAW DFT in our DFT code, at the one k-point (¼, ¼, ¼) and at the film's own fixed lattice. r²SCAN found the structures, with the middle of a smooth cutoff at 330 eV in the searches and then at 540 eV. HSE06, DD-PBE0 and HISS are single points at those structures, at 510 eV. DD-PBE0 has 1/ε∞ = 0.255 of exact exchange, by the film's calculated ε∞, and HISS is a double range-separated hybrid. An even number of electrons was relaxed without spin, and then tested for a lower magnetic state in r²SCAN, but in the hybrids only at a peroxide's saddles with a narrow gap. \"HSE06, relaxed\" is no single point, but has each structure converged again in HSE06. At each charge DFT relaxed starting structures about the site. Where a first round of those gave a form of the wanted sort, with an even number of electrons, a learned potential proposed more. The lowest form of that sort was taken, which needn't be the lowest in the cell. Where hops were searched, it then settled, step by step, into any lower minimum that it reaches with its charge kept, either over less than 0.2 eV or, if that minimum is no hop away, by a way no higher than its lowest hop. The film wasn't annealed about it. At −2 the added O is an oxide ion like the rest, and is taken to be the one that is left over when all O are matched to the perfect film's sites by the least movement. At 0 two O are bonded, as a peroxide. The first starts lay within about 3.5 Å of the chosen O, and were followed wherever they relaxed to. The charge −1, which has one hole within 4.2 Å of the added O, was searched from their forms. A single hole counts as trapped if two atoms have at least 0.45 of its spin in r²SCAN, by Hirshfeld's moments. r²SCAN tends to spread a hole, and to distort the film too little about it. It may find none where a hybrid would, and the hybrids' single points may bind one too weakly. That, or a missed form, would make the correlation energy U too low. So a hole was also relaxed in HSE06 directly, with the metals pushed back from one O near the defect, and the spin set there. It began from r²SCAN's lowest minimum, or from the form with no hole, and r²SCAN's starts may include its result. In \"HSE06, relaxed\", levels and comparisons between sites take the lower of the two forms, unless that hole went over 4.2 Å away. Where it's over 0.1 eV the lower, those comparisons leave out the other methods' values that involve this charge, as a film's means always do. They leave out those values in every method where HSE06's hole didn't stay at the defect, and r²SCAN's lies over 0.2 eV above one that spread or went elsewhere. A formation energy has the Fermi level at the same method's conduction edge, counts O from ½O₂ at rest, and has Kumagai and Oba's correction for a charge's images. A level (q/q′) is the Fermi level at which those charges' lowest forms tie. Unless they say otherwise, levels are counted from the same method's conduction edge in the perfect cell, with its atoms at rest, so a positive one is in the band. The valence edge is that cell's highest filled level, and a level under it means that the holes would rather be in the band. Two charges' forms may lie at different places, and what is calculated from both then includes the energy of that move. The edges are from a 2×2×2 mesh through Γ. Electrons that spread over more than a quarter of the atoms are the band's, and give no value. Atoms' charges and spins, lengths and harmonic wavenumbers are r²SCAN's, the last with all but the defect's own atoms held. A free energy adds the ideal gases, those atoms' modes and an O₂'s spin states, less the chosen O's three modes for each O of the film that those atoms include or replace, and no other change in the film's vibrations or edges. To see whether the glass itself had relaxed, each of r²SCAN's forms was undone and relaxed, which can miss a gain. A form one hop away wasn't, and may include one. It's the end of a hop that was recorded, and others may end lower. In, Ga and Zn count as bonded to O, F or N within 2.65, 2.35 and 2.5 Å, and to Cl within 0.35 more. Two anions are bonded within 2.1 Å, or 2.3 with Cl. A metal's count of O leaves out an added O₂. Its bond to O is broken or made if it passes that length by 0.15 Å on both sides. Coordinates are in Å from the middle of the defect's anions, or from the O that has most of a lone hole, as are a form's distances to the chosen site and to other forms. The film's change leaves out any atom that is added or taken out, with its bonds.", "film's_making": "The film is modelled by 6 cubic, periodic and stoichiometric cells of 168 atoms, with no surface and no hydrogen of their own. A learned potential cooled each from a melt, at 10 K/ps from 1,900 to 700 K, at no pressure. 2 more of this film's cells were dropped for beginning to crystallise. r²SCAN relaxed the cells to zero pressure, though a cube keeps a shear stress of about 1 GPa, and aged them: it put a vacancy (neutral, and +2) or a proton at each O, or a hydride beside each metal atom, relaxed, undid that and relaxed again, and kept any form that was over 0.04 eV lower with no O–O or metal–metal bond. A wider search can still find lower ones. A sputtered or ALD film isn't made so, and its structure may differ.", "known_errors": "At 30 sites of ten such defects in three compositions, r²SCAN's search was repeated with up to twice the starts and other random shakes. Of their 55 forms, 51 kept their energy within 0.05 eV. The other four differed by 0.3 to 0.5 eV (20 to 35% of r²SCAN's mean gap), two each way, so a search can miss a lower form. In cells four times as large, relaxed again in r²SCAN at the lower cutoff and with no new search, 55 formation energies moved by 0.13 eV, and 39 levels by 0.12 (root mean squares; both about 9% of that gap). Those of charged added O, of two holes and of two trapped electrons moved by up to 0.5. At the same structures, 16 r²SCAN levels differed in VASP by 0.04 eV, and 47 formation energies by 0.08 (root mean squares; 3 and 6% of that gap). From each method's conduction edge, 27 two-electron levels of added O, and of N, F or Cl in an O's place, lay on average 0.60 eV higher in r²SCAN than in the RPA with G₀W₀'s edge, and 0.42 higher in HSE06 (20 and 14% of G₀W₀'s gap). DD-PBE0's and HISS's differed from the RPA's by 2 and 4% of it (root mean squares).", "lab_check": "No energy or level of this defect in an amorphous film was compared with a measurement, so those and their trends with composition are unchecked. We found no sound measured energy of a peroxide of In, Ga or Zn. In crystals, the enthalpies of making Li₂O₂, SrO₂ and BaO₂ from their metals' oxides and O₂ were compared with measured ones, at 298 K and with r²SCAN's harmonic modes. HSE06's were too high by 0.29 eV for each added O (a root mean square; 49% of their size), which misses our bar of 0.2 eV, DD-PBE0's by 49%, HISS's by 41% and r²SCAN's by 27%. HSE06's changes between metals were off by 17% of the measured changes, within our bar of 50%. HSE06's gap of amorphous InGaZnO₄ is 21% under measured ones, and DD-PBE0's and HISS's are 8 to 9% over.", "cell": {"atoms": "In40 Ga8 Zn24 O96", "side_Å": 12.96, "film's_density_g/cm³": 6.31}, "site": "cell 3, site 114, an O that was chosen at random, apart from its cell's others", "cell's_gap_eV": {"r²SCAN": 0.97, "HSE06": 2.04, "DD-PBE0": 2.78, "HISS": 2.94, "HSE06, relaxed": 2.08}, "calculated_static_permittivity_in_the_correction": 14.3, "charges": [{"charge": "0", "starting_structures": "45", "it_is": "a peroxide ion", "bonds": ["O–O at 1.476 Å"], "its_anions": [{"atom": "O", "its_metals_(and_how_many_O_each_has)": "Zn at 1.97 Å (5 O), In at 2.35 Å (6 O)", "Bader_charge_e": -0.66}, {"atom": "O", "its_metals_(and_how_many_O_each_has)": "In at 2.11 Å (5 O), In at 2.16 Å (6 O)", "Bader_charge_e": -0.75}], "from_the_chosen_site_Å": 0.77, "film's_change": {"furthest_move": "O by 0.46 Å", "bonds_broken": "1 In–O"}, "atoms_within_3.5_Å_xyz": "O -0.45 -0.20 0.55; O 0.45 0.20 -0.55; Zn -1.03 -1.94 -0.17; In 0.02 2.18 -1.14; In 2.12 -1.15 -0.65; In -1.94 1.38 1.44; O 0.75 -2.82 -0.22; O -2.05 2.05 -0.58; O -0.06 2.30 1.85; O -1.93 -1.30 -1.85; In -0.59 -0.49 -3.16; O -1.16 -2.27 2.06; O 2.78 -1.40 1.36; O -3.33 -0.19 0.84; O 1.25 -1.45 -2.88", "its_own_atoms'_wavenumbers_cm⁻¹": [884, 562, 468, 273, 233, 148], "formation_energy_eV": {"r²SCAN": 1.05, "HSE06": 1.21, "DD-PBE0": 1.19, "HISS": 1.08, "HSE06, relaxed": 1.2}, "to_add_for_a_free_energy_eV": {"against": "0.2 bar of O₂"}}, {"charge": "−1", "starting_structures": "20, of which 2 trapped their charge on other atoms", "its_anions": [{"atom": "O", "its_metals_(and_how_many_O_each_has)": "Ga at 1.99 Å (5 O), Zn at 2.02 Å (5 O), In at 2.23 Å (6 O)", "Bader_charge_e": -1.04, "spin": 0.45}], "atoms_with_at_least_0.1_of_the_hole's_spin": [{"atom": "O", "its_metals_(and_how_many_O_each_has)": "Ga at 1.99 Å (5 O), Zn at 2.02 Å (5 O), In at 2.23 Å (6 O)", "Bader_charge_e": -1.04, "spin": 0.45, "is_the_defect's_own_atom": true}, {"atom": "O", "its_metals_(and_how_many_O_each_has)": "Ga at 1.88 Å (5 O), Ga at 1.91 Å (5 O), In at 2.22 Å (6 O)", "Bader_charge_e": -1.22, "spin": 0.2, "from_the_first_Å": 2.54, "is_the_defect's_own_atom": false}], "from_the_chosen_site_Å": 6.12, "film's_change": {"furthest_move": "O by 1.25 Å", "move_over_0.5_Å": "5 O, 1 Zn and 1 In", "bonds_broken": "2 In–O and 3 Zn–O", "bonds_made": "2 In–O and 2 Zn–O"}, "atoms_within_3.5_Å_xyz": "O 0.00 0.00 0.00; Ga 1.05 0.38 -1.64; Zn -1.58 -1.23 -0.30; In -0.31 2.20 0.24; O 2.48 0.40 -0.37; O -0.01 1.93 -1.83; O -2.25 -0.98 1.42; O 0.98 -1.30 -2.43; O -0.43 1.86 2.33; O -2.15 -0.59 -2.17; O -0.77 -2.88 -0.95; In -1.05 -0.04 3.03; O -2.49 2.13 0.04; O 2.22 -2.36 0.70; In 1.35 -2.99 -1.04; Zn -0.86 -1.84 -2.80; O 1.79 2.84 0.92", "formation_energy_eV": {"r²SCAN": 0.42, "HSE06": 0.95, "DD-PBE0": 0.64, "HISS": 0.66, "HSE06, relaxed": 0.7}, "of_which_the_images'_correction_in_r²SCAN_eV": 0.07, "the_hole_as_it_relaxed_in_HSE06_directly,_with_that_method's_lengths_and_spins": {"its_anions": [{"atom": "O", "its_metals_(and_how_many_O_each_has)": "Ga at 1.99 Å (5 O), Zn at 2.12 Å (5 O), In at 2.21 Å (6 O)", "spin": 0.72}], "atoms_with_at_least_0.1_of_the_hole's_spin": [{"atom": "O", "its_metals_(and_how_many_O_each_has)": "Ga at 1.99 Å (5 O), Zn at 2.12 Å (5 O), In at 2.21 Å (6 O)", "spin": 0.72, "is_the_defect's_own_atom": true}, {"atom": "O", "its_metals_(and_how_many_O_each_has)": "Ga at 1.90 Å (5 O), Zn at 2.04 Å (4 O), In at 2.12 Å (6 O)", "spin": 0.23, "from_the_first_Å": 2.35, "is_the_defect's_own_atom": false}], "from_the_chosen_site_Å": 5.91, "from_the_other_charges'_forms_Å": {"0": 6.3, "−2": 0.3}, "film's_change": {"furthest_move": "O by 1.28 Å", "move_over_0.5_Å": "5 O, 1 Zn and 1 In", "bonds_broken": "2 In–O and 3 Zn–O", "bonds_made": "2 In–O and 2 Zn–O"}, "formation_energy_eV": {"HSE06, relaxed": 0.7}}}, {"charge": "−2", "starting_structures": "39", "it_is": "an oxide ion", "its_anions": [{"atom": "O", "its_metals_(and_how_many_O_each_has)": "Ga at 1.91 Å (5 O), Zn at 1.92 Å (4 O), In at 2.13 Å (6 O)", "Bader_charge_e": -1.31}], "from_the_chosen_site_Å": 6.09, "film's_change": {"furthest_move": "O by 1.31 Å", "move_over_0.5_Å": "6 O, 1 Zn and 1 In", "bonds_broken": "2 In–O and 4 Zn–O", "bonds_made": "2 In–O and 3 Zn–O"}, "atoms_within_3.5_Å_xyz": "O 0.00 0.00 0.00; Ga 1.08 0.31 -1.54; Zn -1.44 -1.24 -0.27; In -0.32 2.09 0.24; O 0.08 1.92 -1.84; O 2.68 0.33 -0.54; O -2.27 -1.12 1.43; O 1.02 -1.37 -2.39; O -0.43 1.77 2.35; O -2.17 -0.68 -2.21; O -0.76 -2.96 -0.94; In -1.06 -0.15 3.01; O -2.49 2.07 0.03; O 2.22 -2.43 0.71; O 1.83 2.73 0.91; Zn -0.83 -1.90 -2.78; Zn -2.86 1.11 -1.62", "its_own_atoms'_wavenumbers_cm⁻¹": [580, 456, 337], "formation_energy_eV": {"r²SCAN": -0.36, "HSE06": -0.35, "DD-PBE0": -1.0, "HISS": -1.16, "HSE06, relaxed": -0.47}, "of_which_the_images'_correction_in_r²SCAN_eV": 0.34, "to_add_for_a_free_energy_eV": {"against": "0.2 bar of O₂"}}], "between_the_charges'_forms_in_r²SCAN_Å": {"0 and −1": 6.5, "0 and −2": 6.5, "−1 and −2": 0.1}, "levels_from_the_conduction_edge_eV": {"(0/−2)": {"r²SCAN": -0.71, "HSE06": -0.78, "DD-PBE0": -1.1, "HISS": -1.12, "HSE06, relaxed": -0.84}, "(0/−1)": {"r²SCAN": -0.63, "HSE06": -0.25, "DD-PBE0": -0.56, "HISS": -0.43, "HSE06, relaxed": -0.5}, "(−1/−2)": {"r²SCAN": -0.79, "HSE06": -1.3, "DD-PBE0": -1.63, "HISS": -1.82, "HSE06, relaxed": -1.17}}, "those_levels_over_the_valence_edge_eV": {"(0/−2)": {"r²SCAN": 0.26, "HSE06": 1.27, "DD-PBE0": 1.68, "HISS": 1.82, "HSE06, relaxed": 1.25}, "(0/−1)": {"r²SCAN": 0.34, "HSE06": 1.79, "DD-PBE0": 2.22, "HISS": 2.52, "HSE06, relaxed": 1.58}, "(−1/−2)": {"r²SCAN": 0.18, "HSE06": 0.74, "DD-PBE0": 1.15, "HISS": 1.12, "HSE06, relaxed": 0.91}}, "correlation_energy_U,_the_second_electron's_level_less_the_first's_eV": {"r²SCAN": -0.15, "HSE06": -1.05, "DD-PBE0": -1.08, "HISS": -1.39, "HSE06, relaxed": -0.67}, "stablest_of_these_charges_at_the_conduction_edge,_before_any_hop": {"r²SCAN": "−2", "HSE06": "−2", "DD-PBE0": "−2", "HISS": "−2", "HSE06, relaxed": "−2"}, "those_methods_agree_on_it": true, "notes": ["At charge −2, this is the form into which it settled while its hops were searched, 0.38 eV under the first search's lowest in r²SCAN.", "At charge −1, the film doesn't go back once the defect is undone, but in r²SCAN stays 0.31 eV over where it began.", "At charge −2, the film doesn't go back once the defect is undone, but in r²SCAN stays 0.31 eV over where it began.", "At charge −1, r²SCAN's search also reached a form that is 0.11 eV lower, but isn't counted, as it traps its charge on other atoms."], "note_on_the_runs": "A run of rough relaxations has up to four, with the time of all and the steps of the longest.", "run_times": ["rough r²SCAN relaxations of a search, in our DFT code, 56 runs (168 to 169 atoms): 102 to 2,424 s each on 4 vCPUs (AMD EPYC, AMD EPYC 9755, Intel Xeon).", "relaxations with a learned potential, and not DFT, 2 runs (169 atoms): 7 s each on one shared H100.", "r²SCAN relaxation and single point, in our DFT code, 10 runs (168 to 169 atoms): 173 to 508 s each on 8 vCPUs (AMD EPYC, Intel Xeon).", "single points in HSE06, DD-PBE0, HISS, with the search for lower states, in our DFT code, 6 runs (169 atoms): 39 to 133 s each on one H100.", "HSE06 relaxation and single point, in our DFT code, 9 runs (169 atoms): 25 to 71 s each on one H100.", "r²SCAN force constants by finite differences, in our DFT code, 4 runs (168 to 169 atoms): 159 to 705 s each on 8 vCPUs (AMD EPYC, AMD EPYC 9755, Intel Xeon).", "the molecule O₂ in each method, in our DFT code (2 atoms): 43 s on one H200.", "rough r²SCAN relaxations of a search, in our DFT code (168 atoms): 79 s on 8 vCPUs (AMD EPYC).", "single points in HSE06, DD-PBE0, HISS, with the search for lower states, in our DFT code (168 atoms): 52 s on one H200.", "HSE06 relaxation and single point, in our DFT code (168 atoms): 21 s on one H200.", "single points in r²SCAN, HSE06, DD-PBE0, HISS, with the search for lower states, in our DFT code (168 atoms): 120 s on one H200.", "single points in HSE06, with the search for lower states, in our DFT code (168 atoms): 35 s on one H200."]}